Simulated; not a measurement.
{"formula": "Tl3LaSm2S6", "space_group": "C2/m", "property": "orbital make-up of the electronic states", "method": {"name": "r²SCAN+rVV10, with Löwdin's projections of the states", "program": "our DFT code", "known_error": "In our tests on 61 crystals, our DFT code and VASP agreed within 0.05 eV on a centre and 1 point on a share nine times in ten, but another choice of orbitals often changes a share by 10 to 60% of itself, and typically moves a centre by 0.1 eV, or by 0.3 for an early metal's d and 0.7 for a metal's p."}, "notes": ["Our DFT code projects the states on free atoms' orbitals, made orthogonal by Löwdin's method, and our own script averages over energy, so counts and shares are approximate.", "A shell's centre is the mean energy of the middle 80% of its filled states, over all its element's atoms, and its marks are the means around their 10% and 90% points. Its count includes its share of the bonds, so a formally empty shell has one too.", "Energies are from the valence-band top, and states are counted down to −12 eV, or −17 for Tl 6s, Tl 6p, La 5d, Sm 5d and S 3p. A shell may have gaps between its marks, so its centre is a mean and needn't be a level. Weight in a distant band can pull a mark far out, and the centre too.", "The shares of the highest filled and the lowest empty state are means over any states that are degenerate with them. Those within 0.3 eV can differ, since a flatter band nearby can outweigh that state.", "The rest of the states lies in shells that aren't named, such as most elements' outer s, or in no orbital, as between the atoms. Most metals' empty p shells aren't projected on, so their neighbours' counts and shares take in part of that weight.", "The d shells of La and Sm are wide enough to take in part of the neighbours' states, so their weight in the filled states can be too high.", "The f shell of La is empty in the free atom, so its count is mixed in from other states, and its weight in the filled states depends much on the projection.", "r²SCAN puts the empty f levels of La too low, so their share of the lowest empty states can be too high.", "These states are calculated without spin–orbit coupling, which would split Tl 6p.", "The remaining notes are on the crystal's structure and ground state.", "Sm is calculated as trivalent, with its 4f electrons held in the core, so their moment and levels are left out. Its PAW file is pslibrary's, regenerated with an added f projector that was set by agreement with VASP.", "Sm's empty 4f level may really lie below the conduction band, and narrow the gap.", "The gap in r²SCAN+rVV10 is typically 20 to 30% too narrow, by our tests.", "The ground state's values with spin–orbit coupling are our DFT code's without it, plus the changes that VASP finds in r²SCAN, since our DFT code can't add it with our PAW files that hold 4f electrons in the core."], "structure": {"cell": {"a": 7.17, "b": 12.415, "c": 7.79, "beta": 107.85}, "sites": [["Tl", "2a", 0, 0, 0], ["Tl", "4g", 0, 0.334, 0], ["La", "2d", 0, 0.5, 0.5], ["Sm", "4h", 0, 0.1666, 0.5], ["S", "4i", 0.2272, 0, 0.7045], ["S", "8j", 0.2395, 0.3293, 0.7065]], "relaxed_in": "r²SCAN+rVV10", "starting_structure": "a calculated one from the Alexandria database"}, "values": {"filled_shells": {"Tl 6s": {"electrons_per_atom": 1.9, "centre_eV": -4.41, "lower_mark_eV": -5.9, "upper_mark_eV": -1.2}, "Tl 6p": {"electrons_per_atom": 0.9, "centre_eV": null, "lower_mark_eV": null, "upper_mark_eV": -2.0}, "La 5d": {"electrons_per_atom": 1.7, "centre_eV": null, "lower_mark_eV": null, "upper_mark_eV": -1.5}, "La 4f": {"electrons_per_atom": 0.2, "centre_eV": -1.78, "lower_mark_eV": -3.9, "upper_mark_eV": -0.9}, "Sm 5d": {"electrons_per_atom": 1.8, "centre_eV": null, "lower_mark_eV": null, "upper_mark_eV": -1.5}, "S 3p": {"electrons_per_atom": 4.7, "centre_eV": -2.34, "lower_mark_eV": -3.9, "upper_mark_eV": -1.3}}, "shares_within_0.3_eV_of_the_valence_band_top_percent": {"S 3p": 72, "Tl 6s": 20, "La 4f": 3, "Sm 5d": 1, "Tl 6p": 1, "the rest": 2}, "shares_within_0.3_eV_of_the_conduction_band_bottom_percent": {"Sm 5d": 41, "La 5d": 21, "S 3p": 12, "Tl 6p": 11, "La 4f": 4, "the rest": 10}, "shares_of_the_highest_filled_state_percent": {"S 3p": 74, "Tl 6s": 21, "La 4f": 3, "the rest": 2}, "shares_of_the_lowest_empty_state_percent": {"Sm 5d": 50, "La 5d": 26, "S 3p": 12, "the rest": 11}}, "ground_state": {"method": "r²SCAN+rVV10", "program": "our DFT code", "energy_above_hull_meV_per_atom": 5, "magnetic_order_without_4f_moments": "none"}, "notes_on_the_results": {"notes": ["Part of Tl 6p lies far down, among the s bands, which pull its lower mark down to −12.2 eV, and can pull its centre too, which comes out at −4.56 eV, so neither is given as a value.", "Part of La 5d lies far down, among the s bands, which pull its lower mark down to −12.0 eV, and can pull its centre too, which comes out at −3.72 eV, so neither is given as a value.", "Part of Sm 5d lies far down, among the s bands, which pull its lower mark down to −11.7 eV, and can pull its centre too, which comes out at −3.61 eV, so neither is given as a value."]}, "run_times": {"this_property": ["Our DFT code, r²SCAN+rVV10 single point with density of states (12 atoms, 100 k-points, 800-point k-mesh for the density of states): 54 s on 16 vCPUs (Intel Xeon)."]}}